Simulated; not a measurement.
{"formula": "SrRh6Se8", "space_group": "R-3", "property": "band gap", "method": {"name": "HSE06, without phonons or spin–orbit coupling", "program": "dft", "known_error": "In our tests HSE06 closed several narrow gaps, of up to 0.3 eV, and an optical one of 0.75 eV. A zero can also be false where the real crystal has a lower symmetry."}, "notes": ["The calculation keeps the crystal's symmetry, so it could miss a gap that needs orbitals or charges to order, or atoms to pair."], "values": {"band_gap_eV": 0.0}, "structure": {"cell": {"a": 9.468, "c": 11.831}, "sites": [["Sr", "3a", 0, 0, 0], ["Rh", "18f", 0.0197, 0.199, 0.3879], ["Se", "6c", 0, 0, 0.2515], ["Se", "18f", 0.0129, 0.388, 0.2467]], "relaxed_in": "r²SCAN", "starting_structure": "a calculated one from the Alexandria database"}, "ground_state": {"method": "r²SCAN", "program": "dft", "energy_above_hull_meV_per_atom": 103, "band_gap_eV": 0.0, "magnetic_order": "none"}, "run_times": {"this_property": ["HSE06 single point with band energies (15 atoms, 54 k-points, bands at 8 k-points): 94 s on 16 vCPUs (Intel Xeon).", "HSE06 single point (15 atoms, 54 k-points): 46 s on 16 vCPUs (Intel Xeon).", "Together these used 37 vCPU-minutes."]}}